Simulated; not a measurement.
{"formula": "La3MgO", "space_group": "Imm2", "property": "orbital make-up of the electronic states", "method": {"name": "r²SCAN+rVV10, with Löwdin's projections of the states", "program": "our DFT code", "known_error": "In our tests on 61 crystals, our DFT code and VASP agreed within 0.05 eV on a centre and 1 point on a share nine times in ten, but another choice of orbitals often changes a share by 10 to 60% of itself, and typically moves a centre by 0.1 eV, or by 0.3 for an early metal's d and 0.7 for a metal's p."}, "notes": ["Our DFT code projects the states on free atoms' orbitals, made orthogonal by Löwdin's method, and our own script averages over energy, so counts and shares are approximate.", "A shell's centre is the mean energy of the middle 80% of its filled states, over all its element's atoms, and its marks are the means around their 10% and 90% points. Its count includes its share of the bonds, so a formally empty shell has one too.", "What a shell has below the lowest energy that is counted, as in the 2s bands of N, O and F, is left out, so its count can be short.", "Energies are from the Fermi level, and states are counted down to −12 eV. A shell may have gaps between its marks, so its centre is a mean and needn't be a level. Weight in a distant band can pull a mark far out, and the centre too.", "Densities of states are of both spins, and are converged to about 5%, except beside narrow peaks and in dips. Those at the Fermi level are averaged over about 0.1 eV, so beside a steep edge they take in its tail.", "The rest of the states lies in shells that aren't named, such as most elements' outer s, or in no orbital, as between the atoms. Most metals' empty p shells aren't projected on, so their neighbours' counts and shares take in part of that weight.", "The d shell of La is wide enough to take in part of the neighbours' states, so its weight in the filled states and at the Fermi level can be too high.", "The f shell of La is empty in the free atom, so its count is mixed in from other states, and its weight in the filled states and at the Fermi level depends much on the projection."], "structure": {"cell": {"a": 4.266, "b": 5.499, "c": 12.25}, "sites": [["La", "2a", 0, 0, 0], ["La", "2a", 0, 0, 0.4379], ["La", "2b", 0, 0.5, 0.2097], ["Mg", "2b", 0, 0.5, 0.7119], ["O", "2b", 0, 0.5, 0.019]], "relaxed_in": "r²SCAN+rVV10", "starting_structure": "a calculated one from the Alexandria database"}, "values": {"filled_shells": {"La 5d": {"electrons_per_atom": 2.2, "centre_eV": -1.32, "lower_mark_eV": -4.8, "upper_mark_eV": -0.2}, "La 4f": {"electrons_per_atom": 0.1, "centre_eV": -1.97, "lower_mark_eV": -5.4, "upper_mark_eV": -0.1}, "O 2p": {"electrons_per_atom": 4.6, "centre_eV": -5.13, "lower_mark_eV": -5.7, "upper_mark_eV": -4.5}}, "states_at_the_fermi_level_per_eV_per_atom": 0.96, "mean_states_per_eV_per_atom_in_ranges_from_the_fermi_level": {"−1.5 to 0 eV": 0.84, "−0.3 to 0 eV": 0.75, "0 to 0.3 eV": 0.99, "0 to 1.5 eV": 1.1}, "shares_at_the_fermi_level_percent": {"La 5d": 72, "La 4f": 9, "O 2p": 1, "the rest": 18}, "states_at_the_fermi_level_per_eV_per_atom_of_its_element": {"La 5d": 1.16, "La 4f": 0.14, "O 2p": 0.068}}, "ground_state": {"method": "r²SCAN+rVV10", "program": "our DFT code", "energy_above_hull_meV_per_atom": 105, "magnetic_order": "none"}, "notes_on_the_results": {"notes": ["Within 1.5 eV of the Fermi level the density of states, per eV and atom and averaged over about 0.1 eV, is highest (1.78) at +1.20 eV. Within 1.5 eV of the Fermi level it is lowest (0.55) at the lower end of that range.", "The remaining notes are on the crystal's structure and ground state.", "The crystal lies 105 meV per atom above another structure of this formula, one from Alexandria in space group Pm-3m."]}, "run_times": {"this_property": ["Our DFT code, r²SCAN+rVV10 single point with density of states (5 atoms, 9×9×9 k-mesh, 16×16×16 k-mesh for the density of states): 38 s on 16 vCPUs (AMD EPYC)."]}}